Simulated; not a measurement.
{"formula": "MnNi2Pd9", "space_group": "P4/mmm", "property": "plasma frequency and Fermi velocity", "method": {"name": "r²SCAN", "program": "The DFT code and BoltzTraP2 26.3.1", "known_error": "In our tests on 28 metals, its plasma frequencies missed the measured ones by 13% in the median and were mostly too high, most of all in the magnets Fe and FeSn, at 1.7 and 2.6 times the measured."}, "notes": ["BoltzTraP2 interpolated the bands from 5325 irreducible k-points. The sums over the Fermi surface are at 300 K, without spin–orbit coupling. The plasma frequency is Drude's, unscreened. All electrons are taken to have one mean free path λ, which isn't calculated. Correlations that make electrons heavier are left out.", "These are the figures of the magnetic order that is given, and can change much with that order.", "The remaining notes are on the crystal's structure and ground state.", "r²SCAN can give a metal moments that are too large, or that the real one lacks, and can choose the wrong order."], "structure": {"cell": {"a": 3.845, "c": 11.587}, "sites": [["Mn", "1a", 0, 0, 0], ["Ni", "2g", 0, 0, 0.3382], ["Pd", "1c", 0.5, 0.5, 0], ["Pd", "2e", 0, 0.5, 0.5], ["Pd", "2h", 0.5, 0.5, 0.3354], ["Pd", "4i", 0, 0.5, 0.1711]], "relaxed_in": "r²SCAN", "starting_structure": "a calculated one from the Alexandria database"}, "values": {"plasma_frequency_eV": 5.56, "rms_fermi_velocity_1e5_m_per_s": 3.98, "resistivity_times_mean_free_path_1e-16_ohm_m2": 8.93, "lowest_plasma_frequency_eV": 5.39, "highest_plasma_frequency_eV": 5.64, "resistivity_times_mean_free_path_along_best_axis_1e-16_ohm_m2": 8.33, "resistivity_times_mean_free_path_along_worst_axis_1e-16_ohm_m2": 10.4, "spin_polarisation_of_current_percent": 47}, "ground_state": {"method": "r²SCAN", "program": "dft", "energy_above_hull_meV_per_atom": 39, "magnetic_order": "ferromagnetic"}, "notes_on_the_results": {"notes": ["The plasma frequency is 5.64 eV in the ab plane and 5.39 along c, with a root mean square of 5.56.", "The resistivity times λ is 8.33 × 10⁻¹⁶ Ω m² in the ab plane and 10.4 along c, with a harmonic mean of 8.93.", "The mean plasma frequency is 4.76 eV for the majority spin and 2.86 eV for the minority spin, which add in squares. In these sums the two spins have 0.17 and 0.90 states per eV and atom, with root-mean-square velocities of 8.54 and 2.24 × 10⁵ m/s. With one relaxation time, the current's spin polarisation is 47%, in favour of the majority spin."]}, "run_times": {"this_property": ["r²SCAN single point with band energies, 34 runs (12 atoms, 486 k-points, spin-polarised): from 16 s (bands at 56 k-points) to 58 s (bands at 320 k-points) on 16 vCPUs, summing to 24 min.", "BoltzTraP2, band interpolation and Boltzmann transport, 5 runs (12 atoms): from 26 s (24 bands, 56 irreducible k-points) to 71 s (25 bands, 1,944 irreducible k-points) on 4 vCPUs (Intel Xeon), summing to 3.6 min.", "BoltzTraP2, band interpolation and Boltzmann transport (12 atoms, 25 bands, 5,325 irreducible k-points): 5.0 min on 32 vCPUs (AMD EPYC).", "Together these used 9.2 vCPU-hours."]}}